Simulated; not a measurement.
{"formula": "BaMgZn2F8", "space_group": "P-1", "property": "refractive index and optical absorption", "method": {"name": "r²SCAN by independent particles, moved to HSE06's gap, without excitons, local fields, phonons or spin–orbit coupling", "program": "dft", "known_error": "In our tests on 54 crystals with direct gaps over 1.2 eV, it missed the refractive index measured below the gap by 3% on average, while Abbe numbers were about a quarter too high, and absorption near the edge was often only half the measured."}, "notes": ["The onsets rest on HSE06's gap, which is too narrow in such halides, and leave out excitons, which lower a real edge and so take back part of that error. In our tests on five, that gap lay from 1.5 eV under the measured edge of absorption to 0.3 above it.", "The remaining notes are on the crystal's structure and ground state.", "The gap of a halide in r²SCAN is typically 25 to 35% too narrow, by our tests."], "values": {"refractive_index_at_long_wavelengths": 1.46, "electronic_permittivity": 2.12, "refractive_index_at_589_nm": 1.46, "refractive_index_at_589_nm_by_polarisation": {"at 35° from b": 1.45, "at 37° from a": 1.47, "at 25° from c": 1.48}, "birefringence_at_long_wavelengths": 0.03, "birefringence_at_589_nm": 0.031, "abbe_number": 92, "onset_of_direct_absorption_at_1_per_μm_eV": 7.59, "onset_above_band_gap_eV": 0.78, "onset_of_direct_absorption_at_10_per_μm_eV": 8.44, "direct_absorption_at_589_nm_per_μm": 0, "efficiency_of_an_ideal_solar_cell_0.5_μm_thick_by_direct_absorption_percent": 0.0}, "structure": {"cell": {"a": 4.52, "b": 4.879, "c": 7.727, "alpha": 94.3, "beta": 92.53, "gamma": 93.65}, "sites": [["Ba", "1a", 0, 0, 0], ["Mg", "1b", 0, 0, 0.5], ["Zn", "2i", 0.4742, 0.5419, 0.6881], ["F", "2i", 0.1463, 0.2304, 0.3188], ["F", "2i", 0.1914, 0.2309, 0.7086], ["F", "2i", 0.3257, 0.7304, 0.4844], ["F", "2i", 0.4443, 0.7246, 0.9149]], "relaxed_in": "r²SCAN", "starting_structure": "a calculated one from the Alexandria database"}, "ground_state": {"method": "r²SCAN", "program": "dft", "energy_above_hull_meV_per_atom": 97, "magnetic_order": "none"}, "notes_on_the_results": {"notes": ["Every transition is moved up by 1.75 eV, which makes the least direct gap 7.24 eV, as in HSE06. The band gap in HSE06 is 6.81 eV, and without phonons nothing is absorbed between the two.", "The transition across r²SCAN's least direct gap, at Γ, is forbidden or nearly so: its Kane energy 2|p|²/m is under 0.01 eV. The first transition at that point whose mean Kane energy is 1 eV or more lies 0.77 eV higher.", "Direct absorption that is under 1 per μm, but can still matter in a thick piece, begins at the least direct gap of 7.24 eV.", "Some polarisation reaches 1 per μm at 7.41 eV, and at 7.78 eV all of them do, a spread of 0.38 eV. The first polarisation lies at 22° from b and the last at 32° from c, 80° apart."]}, "run_times": {"this_property": ["HSE06 single point with band energies (12 atoms, 32 k-points, bands at 1 k-point): 13 s on 16 vCPUs (AMD EPYC).", "r²SCAN single point with independent-particle optics (12 atoms, 90 k-points, 45-point k-mesh for the optics, 92 bands, k·p interpolation between the k-points): 58 s on 4 vCPUs (AMD EPYC).", "r²SCAN single point with independent-particle optics (12 atoms, 90 k-points, 1 k-point for the optics, 29 empty bands): 22 s on 4 vCPUs (AMD EPYC).", "Together these used 8.8 vCPU-minutes."]}}